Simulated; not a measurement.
{"formula": "ZnInGaO4", "space_group": "R3m", "property": "point defect", "of": {"defect": "Li on In's site"}, "method": {"name": "DD-RSH-CAM supercell at one k-point, with the atoms relaxed from where r²SCAN left them after a search in PBEsol, and corrected for its size, with r²SCAN's changes of energy in a larger supercell of 175 atoms", "program": "VASP 6.6.1, with our DFT code for the band gap and the permittivities, and pydefect 0.10.1 for the correction", "known_error": "This sort of defect wasn't checked systematically, but donors' levels deeper than 0.1 eV were 0.4 eV from measured ones on average, and anion vacancies' 0.2 eV; those tests had no larger supercell and no relaxation in the hybrid. This method failed a later check on impurities of many sorts, though it would have passed without the cases in Ge. It missed 6 of 24 measured levels, and we allowed at most a fifth. With each missed one put at a band edge, it was off by 19% of the gap on average, and a guess of mid-gap by 28%. That leaves out 82 more, which it hadn't settled or hadn't been run for. Of the 17 in hosts other than Ge it missed 3, and was off by 14%, against that guess's 25%."}, "notes": ["Charges from +2 to −2 were calculated, in a supercell of 63 atoms whose images lie 9.9 Å apart. There, at one mean-value k-point, away from Γ, VASP relaxed 31 defect structures with PBEsol, and then, with r²SCAN, the best at each charge that the defect held. A relaxation stops, often at its first step in the second functional, once it is predicted to gain under 4 meV more in the first or 8 meV in the second, and that gain is counted. One that runs out of steps may have up to 50 meV left. The size correction (after Kumagai and Oba) uses a static permittivity of 9.4 to 13.0 by axis.", "This Li has no valence electron left to give once the defect's charge is −2, so at +2 the further holes are on the host's atoms. Only the nearest neighbours are listed, so longer bonds may be left out.", "The remaining notes are on the crystal's structure and ground state.", "The gap of an oxide of Zn, Cd, In or tetravalent Sn in r²SCAN is often half the real one."], "caution": "Some of these results are doubtful; see the notes after them.", "values": {"host_band_gap_eV": 4.47, "stable_charges": null, "transition_levels": [{"charges": "+2/+1", "above_valence_band_eV": 1.64, "below_conduction_band_eV": 2.83}, {"charges": "+1/-1", "above_valence_band_eV": null, "below_conduction_band_eV": null}, {"charges": "-1/-2", "above_valence_band_eV": 2.57, "below_conduction_band_eV": 1.9}]}, "structure": {"cell": {"a": 3.311, "c": 25.764}, "sites": [["Zn", "3a", 0, 0, 0], ["In", "3a", 0, 0, 0.2157], ["Ga", "3a", 0, 0, 0.4316], ["O", "3a", 0, 0, 0.0977], ["O", "3a", 0, 0, 0.3553], ["O", "3a", 0, 0, 0.5074], ["O", "3a", 0, 0, 0.9235]], "relaxed_in": "r²SCAN", "starting_structure": "a calculated one from the Materials Project"}, "ground_state": {"method": "r²SCAN", "program": "our DFT code", "energy_above_hull_meV_per_atom": 22, "magnetic_order": "none"}, "notes_on_the_results": {"notes": ["VASP then relaxed the perfect cell and six of the defect's structures in DD-RSH-CAM, on the same lattice. The perfect cell's atoms moved by up to 0.02 Å, which gained 0.05 eV, and the defect's structures were given the same moves beforehand. The valence-band top is the perfect cell's highest level, moved by r²SCAN's step from its k-point to the true top. The gap of 4.47 eV is DD-RSH-CAM's by our DFT code on r²SCAN's structure, plus the 0.05 eV by which relaxing widened it at the cell's k-point. DD-RSH-CAM's share of exact exchange falls from 100% at short range to 24% at long range, which is the inverse of the crystal's electronic permittivity, and is half way between at 0.3 Å.", "The study in r²SCAN has these doubts. The closed shell at a charge of 0 came out unstable beside a stable open one, from whose structure it wasn't started. So a lower form or spin of it may have been missed, and its energy and levels aren't settled. By this method a hole also traps itself in the perfect crystal, by perhaps 0.25 eV, so no more than the rest of its depth binds it to the defect. The hybrid started only from its structures, so a level beside a charge of 0 isn't settled here either.", "With r²SCAN, VASP also relaxed the states that are stable or nearly so in a larger supercell, of 175 atoms whose images lie 12.8 Å apart, and corrected them likewise. That changed their energies by −0.13 eV at +1, −0.13 eV at 0, +0.02 eV at −1 and +0.02 eV at −2. DD-RSH-CAM wasn't run in that cell, and its energies at those charges are given the same changes.", "As the Fermi level rises through the gap, the defect's charge seems to go from +2 to +1, then −1, then −2. (+2/+1) lies 1.64 eV above the valence-band top and 2.83 eV below the conduction-band bottom. (+1/−1) isn't settled, and came out 2.09 eV above the valence-band top and 2.38 eV below the conduction-band bottom. It takes more than one electron at once (negative U), and there the charge 0 lies 0.43 eV higher. (−1/−2) lies 2.57 eV above the valence-band top and 1.90 eV below the conduction-band bottom.", "Counting from the valence-band top, the study from r²SCAN's energies, in HSE06's gap of 3.0 eV, has (+1/−1) unsettled at 0.81 eV; (−1/−2) at 1.27 eV. That puts (−1/−2) 1.74 eV below HSE06's conduction-band bottom. That study's energy at a charge of −1 isn't plain r²SCAN's, whose self-interaction tends to spread a carrier. The trapped hole's energy is taken from its orbital, as calculated in the same structure without that carrier. Not all of that study's levels are settled.", "At a charge of −2, it has 6 O at 2.24 to 2.35 Å, where In had 6 O at 2.18 Å. At a charge of −1, with one unpaired electron and 90% of the atoms' spin on one O, it has 5 O at 1.97 to 2.34 Å, where In had 6 O at 2.18 Å (of which 1 O is now 2.79 Å away), and lies 0.3 Å off the site. At a charge of +1, with one unpaired electron and 95% of the atoms' spin on two O, it has 5 O at 1.94 to 2.35 Å, where In had 6 O at 2.18 Å (of which 1 O is now 2.39 Å away), and lies 0.5 Å off the site, and 2 O atoms have moved 1.0 to 1.1 Å off their sites, and two O have formed a bond of 1.30 Å. At a charge of +2, it has 4 O at 1.84 to 1.93 Å, where In had 6 O at 2.18 Å (of which 2 O are now 2.72 Å away), and lies 0.8 Å off the site, and one O atom has moved 1.7 Å towards the defect's site, and two O have formed a bond of 1.42 Å.", "The defect's own relaxation in DD-RSH-CAM gained 2.68 eV at +2, 0.24 eV at +1, 0.13 eV at 0, 0.80 eV at −1 and 0.06 eV at −2. With self-interaction taken out, the study in r²SCAN traps a hole 1.27 eV from the valence-band top, at a charge of −1. Methods can differ by half an eV or more on such a carrier, even on one structure.", "The following capture's numbers are only for information, and aren't settled, since one of its two states isn't counted as stable. At a charge of 0 the defect can capture a hole from the valence-band top, which frees 2.52 eV. The atoms then move, by 3.3 amu^½ Å in mass-weighted distance, and give 1.83 eV to phonons, so the emission peaks at 0.69 eV. Of that relaxation, 0.35 eV is the correction for the cell's size, mostly for the ions' polarisation beyond it. The motion and its forces are only those within the cell. By the forces that set off that motion, the phonons' mean energy is 77 meV, and so the Huang–Rhys factor is 24. That makes the band 0.89 eV wide at half its height in the cold, and 0.93 eV at 300 K. The two states' parabolas cross 0.06 eV up, which is the classical barrier to capture without light. Any error in DD-RSH-CAM's gap passes into these energies. This capture is at the level (+1/0), 2.52 eV above the valence-band top and 1.95 eV below the conduction-band bottom. That isn't among the levels above, since the state at a charge of 0 misses being stable by 0.43 eV where it comes nearest. In that state, it has 6 O at 2.06 to 2.45 Å, where In had 6 O at 2.18 Å, and 2 O atoms have moved 1.0 Å off their sites, and two O have formed a bond of 1.48 Å.", "The larger supercell lowers the level (+2/+1) by 0.13 eV, or 3% of the gap. That move may be false, since the charge +2 wasn't run there and got no change. In our tests on nine oxides of Zn, Cd or main-group metals, DD-RSH-CAM's gap was always wider than the measured one, by 0.7 eV on average. So this gap may be too wide, and levels may lie nearer one edge or both than is given.", "This defect has no settled list of stable charges in r²SCAN, HSE06 or DD-RSH-CAM, so the functionals aren't compared on those, or on whether it has donor or acceptor levels. Of the levels that can be compared, (−1/−2) differs most: r²SCAN, HSE06 and DD-RSH-CAM put it 42%, 38% and 57% of the way up their gaps, and differ by 19% of the gap. Levels that aren't settled in r²SCAN, HSE06 or DD-RSH-CAM are left out of this comparison, and the functionals may differ more on those. These results aren't independent: each hybrid starts from r²SCAN's structures and spins and tries no other charge, and r²SCAN takes HSE06's band edges.", "Across a series of dopants on In's site in this crystal, r²SCAN, HSE06 and DD-RSH-CAM only partly agree on the trend of the levels that all three give as values. Among 10 dopants, 23 pairs of those levels have the same charges and lie at least 5% of the gap apart in some functional, and all three put 18 of these pairs in the same order. That leaves out any level that one of them doesn't settle, on which they may agree less. On whether a dopant can turn positive, negative, both or neither anywhere in the gap, they agree for 10 of the 11 whose stable charges all three give."]}, "run_times": {"this_property": ["Our DFT code, r²SCAN DFPT permittivity and Born charges with their ground state (7 atoms, 256 k-points, further k-points of its own for the field's response): 12 s on 16 vCPUs (AMD EPYC).", "Our DFT code, RPA@r²SCAN dielectric matrix at one q-point with its ground state (7 atoms, 16 k-points, 732 empty bands, 150 eV screening cutoff): 9 s on 4 vCPUs (AMD EPYC).", "Our DFT code, DD-RSH-CAM single point (7 atoms, 121 k-points): 15 s on 16 vCPUs (AMD EPYC).", "Our DFT code, DD-RSH-CAM's screened stand-in single point with band energies (7 atoms, 121 k-points, bands at 3 k-points): 36 s on 16 vCPUs (AMD EPYC).", "Our DFT code, r²SCAN single point (7 atoms, 121 k-points): 4 s on 4 vCPUs (AMD EPYC).", "Our DFT code, HSE06 single point with band energies (7 atoms, 121 k-points, bands at 3 k-points): 31 s on 16 vCPUs (AMD EPYC).", "Our DFT code, r²SCAN single point with band energies (7 atoms, 432 k-points, bands at 4 k-points): 5 s on 4 vCPUs (AMD EPYC).", "Our DFT code, r²SCAN DFPT Γ-point phonons, permittivity and Born charges with their ground state (7 atoms, 256 k-points, further k-points of its own for the field's response): 15 s on 16 vCPUs (AMD EPYC).", "pydefect, finite-size charge corrections, 43 runs: 1 to 4 s each on 4 vCPUs, summing to 89 s.", "Its runs, timed or not, include those on the perfect crystal, and the semilocal search for the defect's structures."]}}